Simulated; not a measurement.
{"formula": "YIrSi3", "space_group": "I4mm", "property": "phonon-limited electrical resistivity", "method": {"name": "Harmonic phonons and their coupling to the electrons by linear response in PBEsol, with spin–orbit coupling, and then the Boltzmann equation, whose result our own script scales to the converged plasma energy", "program": "dft", "known_error": "In our tests on 16 heavy metals it gave 0.6 to 1.3 times the measured resistivities, and typically 0.85 times."}, "notes": ["The mesh of phonons stands for a supercell 12 Å wide. The electrons' smearing of 0.4 eV, with which the phonons were calculated, can hide a weak charge-density wave. For the sums over the Fermi surface, the phonons and their coupling were interpolated onto a much denser mesh.", "The resistivity that is given without an axis is the inverse of the conductivity's mean over directions, the mean free path is a mean too, and the plasma energy a root mean square.", "In our tests on 19 superconductors, which were without spin–orbit coupling, λ in PBEsol missed the value inferred from experiment by a factor of 1.4 on average.", "It's in PBEsol since the DFT code's linear response in r²SCAN doesn't take spin–orbit coupling."], "caution": "Some of these results are doubtful; see the notes after them.", "values": {"resistivity_300K_microohm_cm": 27, "resistivity_by_axis_300K_microohm_cm": {"a": 28, "c": 26}, "resistivity_rise_300K_percent_per_K": 0.39, "resistivity_77K_microohm_cm": 3.6, "resistivity_of_8nm_wire_along_best_of_three_axes_300K_microohm_cm": 45, "current_weighted_mean_free_path_300K_nm": 8.4, "drude_lifetime_300K_fs": 12, "electronic_thermal_conductivity_by_wiedemann_franz_300K_W_per_m_K": 27, "plasma_energy_eV": 3.9, "plasma_energy_by_axis_eV": {"a": 3.9, "c": 3.9}, "root_mean_square_fermi_speed_1e6_m_per_s": 0.61, "states_of_both_spins_at_fermi_level_per_eV_per_atom": 0.26, "electron_phonon_coupling_lambda": 0.38, "transport_electron_phonon_coupling": 0.37, "phonon_energy_below_which_half_of_the_transport_coupling_lies_meV": 17, "phonon_energy_below_which_half_of_the_resistivity_at_77K_lies_meV": 14}, "structure": {"cell": {"a": 4.173, "c": 9.785}, "sites": [["Y", "2a", 0, 0, 0], ["Ir", "2a", 0, 0, 0.3452], ["Si", "2a", 0, 0, 0.5826], ["Si", "4b", 0, 0.5, 0.2329]], "relaxed_in": "r²SCAN", "starting_structure": "a calculated one from the Materials Project"}, "ground_state": {"method": "r²SCAN", "program": "dft", "energy_above_hull_meV_per_atom": 5, "magnetic_order": "none"}, "notes_on_the_results": {"notes": ["The values aren't for the structure given, but for the one to which it relaxes again in PBEsol without spin–orbit coupling, where its volume is 1.4% smaller.", "In μΩ cm, the resistivity is 1207 times the transport coupling, λ_tr, over the square of the plasma energy in eV, times 0.92 for how fully 300 K excites the phonons, and times 1.00 for the rest: the current favours the states that scatter least, and the bands change within kT of the Fermi level. The rise with temperature and the value at 77 K are by Ziman's formula, which at 77 K lay 10 to 80% above the full Boltzmann equation in our tests.", "The wire is a square one along c, the best of three directions at right angles, whose walls scatter every electron diffusely. Wires in other directions may differ: in our two tests on cubic metals, they gave up to 7% more in NiAl, and about twice as much in ReO₃.", "The mean free path isn't scaled to the converged plasma energy, and its convergence with the mesh for the Fermi surface wasn't checked. With an eighth of the points on the mesh for the Fermi surface, the resistivity comes out 4% higher, and changes by up to 4% along single directions, and the wire's differs by 2%. The full mesh's density of states is within 3% of the converged one. The phonons' own mesh wasn't refined. At q = (0.5, 0, 0.5) in the reciprocal axes of the cell that is given, where a distortion would double the primitive cell, the phonons are merely interpolated, so an instability there could be missed."]}, "run_times": {"this_property": ["PBEsol single point, 2 runs (5 atoms): 7 s (128 k-points) and 10 s (1,125 k-points) on 4 vCPUs (AMD EPYC).", "PBEsol relaxation (5 atoms, 512 k-points, 6 steps): 15 s on 4 vCPUs (AMD EPYC).", "PBEsol+SOC DFPT electron–phonon coupling with its ground state, Boltzmann resistivity and Eliashberg equations (5 atoms, 432 k-points, 16-point q-mesh, 16,000-point fine k- and q-mesh): 34 min on 60 vCPUs (AMD EPYC).", "Together these used 34 vCPU-hours."]}}